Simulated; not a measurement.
{"title": "The resistivity that dilute B adds to Ru", "method": "Plane-wave PAW DFT in our DFT code, at 570 eV with a Fermi–Dirac smearing of 0.1 eV. In a small cell of 72 sites, r²SCAN relaxed each defect from one or more shaken starts with no symmetry, and the lowest end was searched for lower electronic and magnetic states in each functional but LAK, which is run without spin, and only where r²SCAN finds no moment. A moment that gains under 0.01 eV is dropped. That form, and up to two within 0.2 eV of it, were then relaxed with their symmetry held in a large cell of 216 sites at the crystal's own lattice, which chose between them. The resistivity is that of a lone defect in the infinite metal, to all orders in the large cell's self-consistent potential (on 3×3×3 k-points), and is averaged over its equivalent sites and orientations. One at.% is one defect for each 100 of the crystal's atoms. PBEsol, RPBE and LAK take the same structure, scaled to their own volume of the crystal. It's the cold, dilute limit, with no phonons, clusters or Kondo effect, and with no spin–orbit coupling unless that is named.", "our tests": "In our r²SCAN tests on about ten symmetric defects in six good metals, a denser mesh or a smearing of 0.04 eV changed the resistivity by at most 2%, and a cell of half the size by at most 4% (or 5% for one very weak scatterer). On 28 impurities' places, about twice as many fresh starts of the same kinds found nothing lower by more than about 0.01 eV, but other kinds of start often did. The functionals' spread is no bound on the error. Every guest between the sites also had a separate search, which began with it in a host atom's place. That found a lower form for about one in twelve, all in compounds, and their records give that form or tell of it. About half of all the guests between the sites also had a wider search in VASP, which led to a form lower than ours for about 4% of them, so some of the rest probably have one too. Where H, B, C, N, O, F, P, S, Cl or Ar stands for a host atom, it was also searched from farther off that site. That found a lower form or pair at about one site in five, as their records say. Other guests had that search only in a few roomy hosts. About 600 of the searched sites also had a wider search in VASP, which led to a still lower form or pair at about 4% of them, so some of the rest probably have one too.", "lab check": "This method passed its lab check on elemental metals. The main method differed from the measured residual resistivities of 67 solutes and vacancies, in 12 elemental metals, by 30% on average, where our limit for passing is 35%. The 6 vacancies were off by a factor of 1.6 on average (5 too high), and the 12 solutes in cobalt by a factor of 1.6 on average (11 too low). The worst was a magnetic solute, too low by a factor of 4.9 in r²SCAN, but within a quarter in three other functionals. The main method differed from 6 less certain values, among them Ru's only two, by a factor of 2.3 on average. We found no measurement for Rh, Ir or a compound.", "host": {"formula": "Ru", "structure": "hcp", "space group": "P6_3/mmc (194)", "a, b and c in r²SCAN, Å": [2.705, 2.705, 4.264]}, "defects": [{"defect": "B between the sites", "the added resistivity in the dilute limit, in µΩ·cm per at.%, as a mean over directions": {"r²SCAN": 2.69, "PBEsol": 2.65, "RPBE": 2.72, "LAK": 2.85}, "the methods' range, as % of their mean": 7, "that resistivity along each axis, in r²SCAN": {"a": 2.96, "c": 2.15}, "that resistivity from the small cell, in r²SCAN": {"relaxed": 2.71}, "the relaxed defect, in r²SCAN": {"nearest atoms' distances from it, Å (and those of their sites in the perfect crystal)": ["6 Ru at 2.02 (1.89)"], "largest move of a host atom, Å": 0.13, "swelling of the crystal at a fixed number of sites, Å³, from the stress": 9.0, "Bader charge, e": -0.12}, "search": {"starts": 4, "of which ended in this form": 3, "next lowest ends, in r²SCAN": [{"eV higher, in the small cell": 1.87, "nearest atoms": {"Ru": 5}, "shortest distance, Å": 1.88}]}}, {"defect": "B on the Ru site", "the added resistivity in the dilute limit, in µΩ·cm per at.%, as a mean over directions": {"r²SCAN": 7.62, "PBEsol": 7.66, "RPBE": 7.7, "LAK": 7.74}, "the methods' range, as % of their mean": 2, "that resistivity along each axis, in r²SCAN": {"a": 8.11, "c": 6.66}, "that resistivity from the small cell, in r²SCAN": {"relaxed": 7.65, "with the host's atoms left on their sites": 7.43}, "the relaxed defect, in r²SCAN": {"nearest atoms' distances from it, Å (and those of their sites in the perfect crystal)": ["2 Ru at 2.20 (2.19)", "2 Ru at 2.37 (2.42)", "2 Ru at 2.58 (2.64)"], "largest move of a host atom, Å": 0.06, "distance from the site's middle, Å": 0.64, "swelling of the crystal at a fixed number of sites, Å³, from the stress": -3.3, "Bader charge, e": -0.16}, "search": {"starts": 4, "of which ended in this form": 4}}], "where it sits": {"about": "Each place's energy over the lowest one's, in eV, with any host atom that it replaces returned to the crystal. Vibrations are left out, and this doesn't say how much dissolves.", "between the sites": {"r²SCAN": 0.0, "PBEsol": 0.0, "RPBE": 0.0}, "on the Ru site": {"r²SCAN": 1.01, "PBEsol": 0.94, "RPBE": 1.06}}, "series": ["The resistivity of B between the sites in conductors for wiring", "The resistivity of foreign atoms between the sites of Ru", "The resistivity of B in place of an atom in conductors for wiring", "The resistivity of foreign atoms on the Ru site of Ru"], "structures, in r²SCAN": {"crystal": {"primitive vectors, Å": [[2.7045, 0.0, 0.0], [-1.3523, 2.3422, 0.0], [0.0, 0.0, 4.2635]], "atoms, Å": ["Ru 0 1.5615 1.0659", "Ru 1.3523 0.7807 3.1976"], "supercell, in primitive vectors": [[3, -3, 0], [-3, -6, 0], [0, 0, -4]]}, "B between the sites": {"place in the crystal, Å": [0.0, 0.0, 0.0], "nearest atoms, from there": ["B 0 0 0", "Ru 1.449 -0.836 1.13", "Ru 1.449 0.836 -1.13", "Ru 0 1.673 1.13", "Ru 0 -1.673 -1.13", "Ru -1.449 -0.836 1.13", "Ru -1.449 0.836 -1.13", "Ru 2.73 1.576 1.079", "Ru 0 -3.152 1.079", "Ru 0 3.152 -1.079", "Ru 2.73 -1.576 -1.079", "Ru -2.73 -1.576 -1.079", "Ru -2.73 1.576 1.079", "Ru 1.363 -0.787 -3.219", "Ru 0 1.574 -3.219", "Ru 1.363 0.787 3.219", "Ru -1.363 -0.787 -3.219", "Ru 0 -1.574 3.219", "Ru -1.363 0.787 3.219"]}, "B on the Ru site": {"place in the crystal, Å": [0.0, 1.561, 1.066], "nearest atoms, from there": ["B 0.54 0.312 0.126", "Ru -0.001 1.514 -2.092", "Ru 1.311 -0.758 -2.092", "Ru 0.002 1.523 2.091", "Ru 1.32 -0.76 2.091", "Ru -1.336 -0.771 2.114", "Ru -1.337 -0.772 -2.121", "Ru -1.364 2.328 -0.002", "Ru 1.334 -2.345 -0.002", "Ru -1.356 -2.343 -0.002", "Ru -2.707 -0.003 -0.002", "Ru 2.716 0.014 -0.002", "Ru 1.37 2.345 -0.002", "Ru -0.005 -3.122 2.128", "Ru -2.706 1.557 2.128", "Ru -0.005 -3.123 -2.129", "Ru -2.707 1.557 -2.129", "Ru 2.712 1.566 -2.139", "Ru 2.713 1.566 2.138", "Ru 0 0 4.24", "Ru -0.002 -0.001 -4.242", "Ru -1.349 3.901 2.13", "Ru 2.704 -3.118 2.13"]}}, "run_times": ["r²SCAN relaxation of the perfect crystal in our DFT code (2 atoms): 9 s on 8 vCPUs (AMD EPYC).", "r²SCAN relaxations from several starts, without symmetry, in our DFT code, 2 runs (72 to 73 atoms): 1,522 to 1,653 s each on 16 vCPUs (AMD EPYC).", "r²SCAN search for lower electronic states in our DFT code, 2 runs (72 to 73 atoms): 982 to 1,724 s each on 16 vCPUs (AMD EPYC).", "PBEsol stresses of the perfect crystal, for its volume, in our DFT code (2 atoms): 14 s on 8 vCPUs (AMD EPYC).", "PBEsol search for lower electronic states in our DFT code, 2 runs (72 to 73 atoms): 234 to 899 s each on 16 vCPUs (AMD EPYC).", "RPBE stresses of the perfect crystal, for its volume, in our DFT code (2 atoms): 15 s on 8 vCPUs (AMD EPYC).", "RPBE search for lower electronic states in our DFT code, 2 runs (72 to 73 atoms): 226 to 460 s each on 16 vCPUs (AMD EPYC).", "r²SCAN relaxation in our DFT code (217 atoms): 355 s on 16 vCPUs (AMD EPYC).", "r²SCAN residual resistivity in our DFT code, 4 runs (72 to 217 atoms): 121 to 474 s each on 16 vCPUs (AMD EPYC).", "PBEsol residual resistivity in our DFT code (217 atoms): 354 s on 16 vCPUs (AMD EPYC).", "RPBE residual resistivity in our DFT code, 2 runs (216 to 217 atoms): 446 to 852 s each on 16 vCPUs (AMD EPYC).", "LAK stresses of the perfect crystal, for its volume, in our DFT code (2 atoms): 19 s on 8 vCPUs (AMD EPYC).", "LAK residual resistivity in our DFT code (217 atoms): 526 s on 16 vCPUs (AMD EPYC).", "r²SCAN single point on the perfect supercell in our DFT code, 2 runs (72 to 216 atoms): 18 to 37 s each on 16 vCPUs (AMD EPYC).", "PBEsol single point on the perfect supercell in our DFT code (216 atoms): 38 s on 16 vCPUs (AMD EPYC).", "RPBE single point on the perfect supercell in our DFT code (216 atoms): 33 s on 16 vCPUs (AMD EPYC).", "r²SCAN stresses of the perfect crystal, for its volume, in our DFT code (2 atoms): 17 s on 8 vCPUs (AMD EPYC).", "r²SCAN relaxation in our DFT code, in which at least one calculation stopped for want of memory: 458 s on 16 vCPUs (AMD EPYC).", "r²SCAN relaxation in our DFT code (216 atoms): 26 s on one H200.", "r²SCAN residual resistivity in our DFT code, in which at least one calculation stopped for want of memory: 725 s on 16 vCPUs (AMD EPYC).", "r²SCAN residual resistivity in our DFT code (216 atoms): 31 s on one H200.", "PBEsol residual resistivity in our DFT code, in which at least one calculation stopped for want of memory: 642 s on 16 vCPUs (AMD EPYC).", "PBEsol residual resistivity in our DFT code (216 atoms): 28 s on one H200.", "LAK residual resistivity in our DFT code, in which at least one calculation stopped for want of memory: 399 s on 16 vCPUs (AMD EPYC).", "LAK residual resistivity in our DFT code (216 atoms): 35 s on one H200."]}